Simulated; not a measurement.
{"series": "Ni through openings in monolayer 1H-WS₂", "what_changes": "the opening", "about": "These values are gathered from the members' own records, and the series may have further members that aren't given here. A pair of members is compared in the methods that have both. The methods disagree on it if two put it in opposite orders, each by more than any stated margin, and it's otherwise too close to tell if one is within that margin. Signs are counted likewise. A percentage is null where the mean size is within the margin. Agreement between methods doesn't show that they're right.", "quantities": [{"quantity": "the barrier for one neutral atom to pass through, from where it lands on the upper face (0 where it falls into the opening; a low one can hide a deep trap, as it leaves out the energy to get away), in eV", "methods_and_checks": ["Plane-wave PAW DFT in our DFT code, on a neutral, free-standing sheet. r²SCAN+rVV10 (in TaS₂ and NbS₂, rev-vdW-DF2) relaxed the minima and paths, which the learned potential PET-MAD-S 1.6 proposed, and the other functionals are single points at its structures. The barriers are unchecked, as we found no measured one for a metal's passage through a known opening. Against related measurements, mostly on supported sheets or bulk crystals, r²SCAN+rVV10 missed two of our marks. Taking a top under the free atom's energy plus 0.3 eV as passable, it gave 4 of 5 reported outcomes (3 of them inferred with DFT's help), but not the only one that was blocked, Au at bilayer silica. For K on graphene it gave a binding 46% (0.46 eV) stronger, and a height just over 7% lower, than those on graphite, against marks of 25% and 7%. It met our marks on 6 bond lengths in graphene's holes (1.2% off on average; 4 are EXAFS fits of N-doped carbon powders) and on adatoms' sites and magnetism (5 of 6 right, but not Co's site). The search can miss a lower path or minimum. A second one, with other random starts and twice the effort, moved 5 of 58 random cases' barriers by over 0.1 eV: one down by 0.4 eV (53%), and four up by 8 to 14%. Another learned potential led DFT to a barrier over 0.1 eV lower in 2 of 27 (by 4 to 5%), and to such a deeper minimum in 1 of 28 (by 7% of its binding). Cells about twice as large moved 10 barriers by 0.05 eV on average (1.5% of their mean, but 45% of the smallest), and their binding energies by up to 7%, though the cases that depend most on the k-mesh weren't among them. In 4 cases VASP, on the same structures, differed by up to 0.02 eV in the barrier (at most 8%) and up to 0.13 eV in the binding energy (29% of that one)."], "members": [{"member": "O in place of one S of the upper face", "r²SCAN+rVV10": 3.99, "HSE06+rVV10": 4.06, "rev-vdW-DF2": 4.06, "RPBE": 4.35}, {"member": "no defect", "r²SCAN+rVV10": 3.83, "HSE06+rVV10": 3.84, "rev-vdW-DF2": 3.88, "RPBE": 4.21}, {"member": "one S vacancy in the upper face", "r²SCAN+rVV10": 4.75, "HSE06+rVV10": 5.04, "rev-vdW-DF2": 4.8, "RPBE": 5.1}, {"member": "one W vacancy", "note": "In r²SCAN+rVV10 the opening holds the atom 4.2 eV more tightly than the perfect sheet does, so getting away costs more than passing.", "r²SCAN+rVV10": 0.09, "HSE06+rVV10": 0.06, "rev-vdW-DF2": 0.09, "RPBE": 0.09}, {"member": "two S vacancies, one in each face and as close as they can be", "r²SCAN+rVV10": 2.7, "HSE06+rVV10": 3.06, "rev-vdW-DF2": 2.72, "RPBE": 3.04}, {"member": "two neighbouring S vacancies in the upper face", "r²SCAN+rVV10": 3.7, "HSE06+rVV10": 4.18, "rev-vdW-DF2": 3.78, "RPBE": 3.91}, {"member": "a vacancy of one W and three of its S neighbours (cut from the upper face)", "note": "In r²SCAN+rVV10 the cell's moment is 0 μB at the upper landing and 2 at the top, so the barrier assumes that the spin changes freely on the way. In r²SCAN+rVV10 the opening holds the atom 2.3 eV more tightly than the perfect sheet does, so getting away costs more than passing.", "r²SCAN+rVV10": 0.05, "HSE06+rVV10": 0.04, "rev-vdW-DF2": 0.1, "RPBE": 0.02}, {"member": "two neighbouring empty S columns", "r²SCAN+rVV10": 1.87, "HSE06+rVV10": 2.22, "rev-vdW-DF2": 1.91, "RPBE": 2.29}, {"member": "a vacancy of one W and all its six S neighbours", "note": "From above the atom relaxes as far as it does from below, so no barrier was found on the way in. What holds it back is the depth of its minimum. In r²SCAN+rVV10 the opening holds the atom 2.8 eV more tightly than the perfect sheet does, so getting away costs more than passing. ", "r²SCAN+rVV10": 0.0}], "agreement": {"margin": 0.1, "all methods": {"on_each_member's_sign": {"agree": 6, "disagree": 0, "too_close_to_tell": 2}, "on_each_pair's_order": {"agree": 25, "disagree": 2, "too_close_to_tell": 1}}, "HSE06+rVV10 against r²SCAN+rVV10": {"on_each_member's_sign": {"agree": 6, "disagree": 0, "too_close_to_tell": 2}, "on_each_pair's_order": {"agree": 25, "disagree": 2, "too_close_to_tell": 1}, "mean_difference": 0.19, "mean_absolute_difference_as_percent_of_the_mean_size": 7.6, "mean_absolute_difference_in_changes_between_members_as_percent_of_their_mean_size": 11.2}, "rev-vdW-DF2 against r²SCAN+rVV10": {"on_each_member's_sign": {"agree": 6, "disagree": 0, "too_close_to_tell": 2}, "on_each_pair's_order": {"agree": 26, "disagree": 0, "too_close_to_tell": 2}, "mean_difference": 0.045, "mean_absolute_difference_as_percent_of_the_mean_size": 1.7, "mean_absolute_difference_in_changes_between_members_as_percent_of_their_mean_size": 1.4}, "RPBE against r²SCAN+rVV10": {"on_each_member's_sign": {"agree": 6, "disagree": 0, "too_close_to_tell": 2}, "on_each_pair's_order": {"agree": 27, "disagree": 0, "too_close_to_tell": 1}, "mean_difference": 0.254, "mean_absolute_difference_as_percent_of_the_mean_size": 10.0, "mean_absolute_difference_in_changes_between_members_as_percent_of_their_mean_size": 9.3}}}, {"quantity": "the atom's binding energy in the deepest minimum that was found at the opening with the sheet's atoms in their places, from the free atom (positive where it binds), in eV", "methods_and_checks": ["Plane-wave PAW DFT in our DFT code, on a neutral, free-standing sheet. r²SCAN+rVV10 (in TaS₂ and NbS₂, rev-vdW-DF2) relaxed the minima and paths, which the learned potential PET-MAD-S 1.6 proposed, and the other functionals are single points at its structures. The barriers are unchecked, as we found no measured one for a metal's passage through a known opening. Against related measurements, mostly on supported sheets or bulk crystals, r²SCAN+rVV10 missed two of our marks. Taking a top under the free atom's energy plus 0.3 eV as passable, it gave 4 of 5 reported outcomes (3 of them inferred with DFT's help), but not the only one that was blocked, Au at bilayer silica. For K on graphene it gave a binding 46% (0.46 eV) stronger, and a height just over 7% lower, than those on graphite, against marks of 25% and 7%. It met our marks on 6 bond lengths in graphene's holes (1.2% off on average; 4 are EXAFS fits of N-doped carbon powders) and on adatoms' sites and magnetism (5 of 6 right, but not Co's site). The search can miss a lower path or minimum. A second one, with other random starts and twice the effort, moved 5 of 58 random cases' barriers by over 0.1 eV: one down by 0.4 eV (53%), and four up by 8 to 14%. Another learned potential led DFT to a barrier over 0.1 eV lower in 2 of 27 (by 4 to 5%), and to such a deeper minimum in 1 of 28 (by 7% of its binding). Cells about twice as large moved 10 barriers by 0.05 eV on average (1.5% of their mean, but 45% of the smallest), and their binding energies by up to 7%, though the cases that depend most on the k-mesh weren't among them. In 4 cases VASP, on the same structures, differed by up to 0.02 eV in the barrier (at most 8%) and up to 0.13 eV in the binding energy (29% of that one)."], "members": [{"member": "O in place of one S of the upper face", "r²SCAN+rVV10": 2.98, "HSE06+rVV10": 2.07, "rev-vdW-DF2": 3.15, "RPBE": 2.36}, {"member": "no defect", "r²SCAN+rVV10": 2.99, "HSE06+rVV10": 2.08, "rev-vdW-DF2": 3.16, "RPBE": 2.37}, {"member": "one S vacancy in the upper face", "r²SCAN+rVV10": 4.25, "HSE06+rVV10": 3.53, "rev-vdW-DF2": 4.43, "RPBE": 3.58}, {"member": "one W vacancy", "r²SCAN+rVV10": 7.25, "HSE06+rVV10": 6.65, "rev-vdW-DF2": 7.04, "RPBE": 6.11}, {"member": "two S vacancies, one in each face and as close as they can be", "r²SCAN+rVV10": 3.97, "HSE06+rVV10": 3.26, "rev-vdW-DF2": 4.17, "RPBE": 3.36}, {"member": "two neighbouring S vacancies in the upper face", "r²SCAN+rVV10": 4.28, "HSE06+rVV10": 3.52, "rev-vdW-DF2": 4.47, "RPBE": 3.65}, {"member": "a vacancy of one W and three of its S neighbours (cut from the upper face)", "r²SCAN+rVV10": 5.32, "HSE06+rVV10": 4.45, "rev-vdW-DF2": 5.36, "RPBE": 4.65}, {"member": "two neighbouring empty S columns", "r²SCAN+rVV10": 4.17, "HSE06+rVV10": 3.45, "rev-vdW-DF2": 4.36, "RPBE": 3.55}, {"member": "a vacancy of one W and all its six S neighbours", "r²SCAN+rVV10": 5.8, "HSE06+rVV10": 5.18, "rev-vdW-DF2": 5.99, "RPBE": 5.33}], "agreement": {"margin": 0.1, "all methods": {"on_each_member's_sign": {"agree": 9, "disagree": 0}, "on_each_pair's_order": {"agree": 32, "disagree": 0, "too_close_to_tell": 4}}, "HSE06+rVV10 against r²SCAN+rVV10": {"on_each_member's_sign": {"agree": 9, "disagree": 0}, "on_each_pair's_order": {"agree": 32, "disagree": 0, "too_close_to_tell": 4}, "mean_difference": -0.758, "mean_absolute_difference_as_percent_of_the_mean_size": 16.6, "mean_absolute_difference_in_changes_between_members_as_percent_of_their_mean_size": 8.7}, "rev-vdW-DF2 against r²SCAN+rVV10": {"on_each_member's_sign": {"agree": 9, "disagree": 0}, "on_each_pair's_order": {"agree": 33, "disagree": 0, "too_close_to_tell": 3}, "mean_difference": 0.124, "mean_absolute_difference_as_percent_of_the_mean_size": 3.8, "mean_absolute_difference_in_changes_between_members_as_percent_of_their_mean_size": 7.6}, "RPBE against r²SCAN+rVV10": {"on_each_member's_sign": {"agree": 9, "disagree": 0}, "on_each_pair's_order": {"agree": 32, "disagree": 0, "too_close_to_tell": 4}, "mean_difference": -0.672, "mean_absolute_difference_as_percent_of_the_mean_size": 14.8, "mean_absolute_difference_in_changes_between_members_as_percent_of_their_mean_size": 10.5}}}]}